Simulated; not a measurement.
{"material": "amorphous SiO₂/largely crystalline HfO₂ with an oxide layer of 50% Lu and 50% P", "family": "dipole layers between amorphous silica and largely crystalline hafnia", "design": {"dopant": "P", "codopant": "Lu", "share": 50}, "added_cations_1e14_per_cm2": {"Lu": 3.63, "P": 3.63}, "method": "Learned potentials made this structure. NEP89 quenched the two films, and PET-MAD relaxed them, and then, with every mass set to 25 u, melted the middle of the stack at 5000 K, held it at 3200 K for 4.5 ps, cooled it to 1400 K in 9 ps and then to 100 K, and relaxed it. r²SCAN at 500 eV (PAW, Γ point, dipole correction) then relaxed it for up to 12 steps, towards 0.12 eV/Å. Atoms tagged 0 stayed where the potentials put them, and those tagged 2 moved as one body. The undoped stacks' and crystalline oxides' values were calculated beforehand in the DFT code, with the same PAW files. A threshold shift is the vacuum step of a blank, which is the same stack with a layer of HfO₂, less this stack's. In trials with P alone, no chain of bonds joined the silica to the hafnia in 3 of 16 cells. The shift of such a cell is that of two separate faces with the oxide between them, and not of a bonded gate stack.", "check_against_measurements": "This method missed its check: for six elements, differences between mean shifts were 0.32 V off, where 0.25 was allowed and predicting no change gives 0.44. That supports a large change's direction, and not its size. The other quantities are unchecked. No measured shift was compared for Lu. No measured shift was compared for P.", "limits": "There is no silicon channel, gate metal or fixed charge, and the layer was put at the interface by hand. The potentials have no explicit long-range electrostatics. PET-MAD's energies favour large dipoles more than r²SCAN's do, so it probably exaggerates differences between layers. The slab's free faces can set its gap. The melt's height is fixed by an assumed volume for each oxide, which the added thickness mostly repeats.", "note": "This is one small glass. Its step scatters from glass to glass by 0.6 to 1.2 V, depending on the layer, so only the mean of many is a prediction. A state's shares are as the DFT code divides it among the atoms, and another division would give other shares.", "zero_of_the_shifts": "The blank only adds HfO₂ to HfO₂, which should shift nothing, yet its vacuum step lies 0.26 ± 0.05 V from that of the stack with no layer, for an unknown cause. So the zero of these shifts is unsure by about that much, and those from the blank were mostly more negative than the measured ones.", "threshold_shift_of_all_cells_V": {"mean": -0.295, "standard_error": 0.094, "cells": 126, "mean_from_the_stack_with_no_layer": -0.034}, "r2SCAN": {"vacuum_step_hafnia_less_silica_eV": -2.305, "slab_gap_eV": 3.612, "highest_filled_state_shares": {"O": 0.92, "Si": 0.04, "Hf": 0.0, "Lu": 0.04, "P": 0.0}, "lowest_empty_state_shares": {"O": 0.4, "Si": 0.0, "Hf": 0.6, "Lu": 0.0, "P": 0.0}, "threshold_shift_V": 1.758, "largest_force_left_eV_per_angstrom": 0.089, "dopants": {"Lu": {"effective_coordination_number": 4.33, "oxygen_bond_angstrom": 2.162, "share_of_its_oxygens_on_Si": 0.28, "share_of_its_oxygens_on_Hf": 0.33}, "P": {"effective_coordination_number": 3.96, "oxygen_bond_angstrom": 1.539, "share_of_its_oxygens_on_Si": 0.19, "share_of_its_oxygens_on_Hf": 0.38}}, "Si_O_Si_bridges": 44, "oxygens_on_one_Si": 8, "O_O_bonds": 0}, "structure_from_the_learned_potentials": {"cell_angstrom": [10.5, 10.5, 30.0], "elements": "O O Si Si O O O O O Si O O O Si Si Si O O Si O Si O O Si O Si O Si O O O O O O O Si Si O Si O Si Si Si O O O Si Si O Si O O O O Si O O Si O O O O O O Si O O O O O Si O Hf O O O O Hf Hf Hf O O O O O Hf O Hf O Hf O O O O Hf Hf O O Hf O O O Hf Hf Hf O O O O Hf O O Hf O O Hf Hf O O O O O O O O Hf O Hf O O O O Hf O O O Hf Hf O Hf O O Hf O Lu O P O O O O O O O P O O P O O O P Lu Lu O O O Lu", "tags": "010111000101001111101011001110110110000000100001010000011011101101010011221212221111212121112222121211121222112221121122122111121112122122211212111111111111111111111111", "positions_angstrom": [[4.548, 9.423, 6.488], [9.896, 3.573, 9.706], [1.286, 8.733, 9.097], [0.607, 3.808, 10.883], [3.06, 2.752, 13.62], [1.983, 3.607, 9.996], [8.358, 1.677, 8.658], [8.595, 7.397, 7.952], [8.01, 4.345, 7.764], [4.966, 5.984, 10.353], [7.079, 8.586, 5.999], [0.706, 2.685, 12.148], [4.397, 6.359, 8.875], [4.321, 5.8, 7.379], [6.003, 0.656, 11.466], [1.683, 2.028, 13.333], [8.902, 8.692, 10.22], [7.744, 6.569, 12.298], [8.701, 7.301, 13.327], [0.946, 1.65, 8.641], [9.379, 7.384, 9.369], [2.76, 8.645, 8.41], [5.72, 4.378, 13.376], [5.959, 3.727, 11.936], [8.089, 6.135, 5.772], [7.242, 4.876, 6.419], [7.518, 0.044, 11.654], [2.348, 2.137, 9.409], [4.898, 10.117, 11.958], [6.336, 0.711, 5.516], [2.387, 1.131, 10.639], [1.744, 7.648, 12.506], [6.229, 2.314, 7.556], [4.364, 6.945, 11.46], [9.959, 1.657, 16.701], [0.662, 1.818, 7.03], [0.393, 9.435, 6.423], [3.767, 2.085, 8.49], [6.037, 2.273, 5.958], [2.039, 2.406, 6.454], [8.977, 3.139, 8.227], [6.831, 1.205, 8.556], [1.237, 0.206, 11.35], [0.237, 0.528, 6.124], [6.647, 10.227, 7.935], [4.456, 2.57, 5.817], [3.451, 2.866, 7.073], [8.873, 9.709, 11.496], [1.895, 8.942, 5.981], [1.033, 6.328, 12.968], [9.952, 2.892, 6.945], [6.951, 3.549, 5.447], [3.434, 4.455, 7.355], [9.718, 8.455, 5.829], [8.378, 7.651, 6.364], [6.0, 1.143, 9.911], [0.84, 5.175, 11.796], [3.227, 8.516, 6.836], [10.116, 0.258, 11.322], [10.055, 6.499, 13.609], [1.734, 0.408, 12.898], [3.613, 6.975, 6.508], [7.455, 4.134, 11.348], [6.541, 6.273, 10.062], [6.135, 9.835, 6.438], [9.07, 6.017, 10.159], [0.512, 7.299, 9.274], [9.043, 8.809, 12.849], [0.296, 9.447, 8.036], [5.799, 5.492, 6.813], [7.722, 5.686, 10.962], [1.566, 9.326, 10.565], [1.257, 0.141, 23.024], [5.092, 8.895, 22.544], [0.933, 3.692, 20.825], [10.389, 0.145, 24.496], [0.753, 9.058, 18.716], [9.094, 1.891, 24.124], [1.256, 7.141, 23.022], [9.094, 8.89, 24.126], [3.964, 5.473, 15.67], [8.41, 1.941, 19.087], [3.336, 8.897, 18.711], [8.66, 9.111, 18.774], [5.137, 7.144, 24.502], [7.42, 7.082, 19.135], [7.949, 0.141, 24.552], [4.723, 5.374, 20.405], [2.369, 1.891, 22.74], [10.08, 5.446, 20.399], [5.868, 1.951, 18.7], [5.866, 2.119, 12.198], [10.39, 7.144, 24.497], [7.949, 3.642, 24.551], [3.841, 8.89, 24.127], [6.506, 7.141, 23.029], [4.919, 4.396, 10.832], [10.342, 5.397, 22.539], [2.146, 0.195, 19.173], [7.617, 1.892, 22.74], [3.63, 7.131, 20.506], [6.159, 0.178, 20.842], [7.484, 3.743, 19.346], [1.256, 3.641, 23.023], [4.751, 8.848, 20.412], [7.948, 7.14, 24.553], [5.137, 0.143, 24.501], [7.618, 5.392, 22.739], [5.759, 2.57, 16.245], [4.646, 1.908, 20.452], [7.62, 8.891, 22.74], [5.138, 3.643, 24.503], [3.841, 5.391, 24.129], [8.626, 5.34, 18.907], [0.979, 7.198, 20.746], [3.842, 1.89, 24.129], [7.424, 0.135, 19.284], [6.179, 7.186, 20.858], [10.342, 8.896, 22.54], [5.091, 5.396, 22.545], [6.166, 3.554, 20.859], [10.389, 3.643, 24.495], [2.696, 3.642, 24.551], [6.015, 8.847, 18.812], [3.613, 3.646, 20.66], [9.944, 1.933, 20.518], [8.895, 3.724, 20.792], [6.506, 0.14, 23.029], [3.652, 0.098, 20.622], [1.674, 3.072, 16.963], [3.336, 5.311, 18.818], [2.697, 0.141, 24.551], [2.2, 7.007, 18.98], [10.342, 1.896, 22.538], [2.37, 8.892, 22.736], [1.004, 0.036, 20.89], [9.093, 5.391, 24.125], [6.505, 3.642, 23.029], [5.09, 1.897, 22.545], [2.085, 3.61, 19.082], [8.924, 7.214, 20.543], [2.696, 7.141, 24.55], [10.082, 8.921, 20.423], [2.369, 5.392, 22.738], [4.473, 8.857, 16.813], [0.765, 1.801, 19.082], [2.975, 6.585, 15.378], [7.774, 7.173, 14.659], [1.569, 0.48, 16.871], [2.496, 7.181, 16.754], [6.139, 5.382, 18.978], [6.288, 8.791, 15.785], [3.258, 1.905, 18.928], [7.576, 7.142, 17.111], [5.828, 1.383, 17.168], [7.131, 0.57, 17.205], [1.892, 5.962, 14.435], [0.938, 1.865, 16.376], [0.857, 5.414, 18.84], [8.849, 8.973, 15.886], [0.951, 1.944, 14.815], [7.616, 8.07, 15.901], [4.522, 3.638, 14.783], [9.962, 10.073, 17.196], [4.633, 0.445, 16.972], [3.668, 7.843, 14.744], [8.929, 0.127, 20.742], [3.672, 8.479, 12.53]]}, "structure_after_r2SCAN": {"cell_angstrom": [10.5, 10.5, 30.0], "elements": "O O Si Si O O O O O Si O O O Si Si Si O O Si O Si O O Si O Si O Si O O O O O O O Si Si O Si O Si Si Si O O O Si Si O Si O O O O Si O O Si O O O O O O Si O O O O O Si O Hf O O O O Hf Hf Hf O O O O O Hf O Hf O Hf O O O O Hf Hf O O Hf O O O Hf Hf Hf O O O O Hf O O Hf O O Hf Hf O O O O O O O O Hf O Hf O O O O Hf O O O Hf Hf O Hf O O Hf O Lu O P O O O O O O O P O O P O O O P Lu Lu O O O Lu", "tags": "010111000101001111101011001110110110000000100001010000011011101101010011221212221111212121112222121211121222112221121122122111121112122122211212111111111111111111111111", "positions_angstrom": [[4.548, 9.423, 6.488], [9.846, 3.58, 9.636], [1.286, 8.733, 9.097], [0.518, 3.801, 10.782], [2.822, 2.821, 13.551], [1.938, 3.641, 9.957], [8.358, 1.677, 8.658], [8.595, 7.397, 7.952], [8.01, 4.345, 7.764], [4.915, 5.947, 10.35], [7.079, 8.586, 5.999], [0.564, 2.626, 11.965], [4.397, 6.359, 8.875], [4.321, 5.8, 7.379], [5.944, 0.634, 11.43], [1.479, 2.066, 13.217], [8.861, 8.636, 10.222], [7.754, 6.474, 12.249], [8.571, 7.304, 13.306], [0.946, 1.65, 8.641], [9.371, 7.355, 9.36], [2.76, 8.645, 8.41], [5.632, 4.402, 13.282], [5.907, 3.679, 11.876], [8.089, 6.135, 5.772], [7.242, 4.876, 6.419], [7.456, 0.014, 11.621], [2.344, 2.165, 9.398], [4.818, 10.089, 11.861], [6.336, 0.711, 5.516], [2.361, 1.164, 10.636], [1.486, 7.593, 12.378], [6.229, 2.314, 7.556], [4.237, 6.877, 11.452], [9.256, 2.009, 16.216], [0.662, 1.818, 7.03], [0.393, 9.435, 6.423], [3.767, 2.085, 8.49], [6.037, 2.273, 5.958], [2.039, 2.406, 6.454], [8.977, 3.139, 8.227], [6.831, 1.205, 8.556], [1.174, 0.247, 11.299], [0.237, 0.528, 6.124], [6.647, 10.227, 7.935], [4.456, 2.57, 5.817], [3.451, 2.866, 7.073], [8.808, 9.678, 11.465], [1.895, 8.942, 5.981], [0.806, 6.284, 12.89], [9.952, 2.892, 6.945], [6.951, 3.549, 5.447], [3.434, 4.455, 7.355], [9.718, 8.455, 5.829], [8.378, 7.651, 6.364], [5.974, 1.164, 9.893], [0.598, 5.126, 11.755], [3.227, 8.516, 6.836], [10.06, 0.206, 11.242], [9.911, 6.51, 13.705], [1.616, 0.435, 12.867], [3.613, 6.975, 6.508], [7.404, 4.068, 11.278], [6.485, 6.261, 10.09], [6.135, 9.835, 6.438], [9.028, 5.965, 10.086], [0.512, 7.299, 9.274], [8.96, 8.799, 12.834], [0.296, 9.447, 8.036], [5.799, 5.492, 6.813], [7.694, 5.622, 10.906], [1.619, 9.35, 10.564], [0.36, 0.273, 22.72], [4.194, 9.028, 22.241], [0.072, 3.813, 20.521], [9.491, 0.277, 24.193], [-0.112, 9.27, 18.402], [8.196, 2.023, 23.82], [0.359, 7.274, 22.719], [8.196, 9.022, 23.823], [3.774, 5.755, 15.639], [7.622, 2.043, 18.763], [2.528, 9.072, 18.378], [7.802, 9.224, 18.564], [4.24, 7.276, 24.199], [6.619, 7.208, 18.856], [7.051, 0.273, 24.248], [3.893, 5.496, 20.091], [1.471, 2.023, 22.436], [9.25, 5.58, 20.083], [5.086, 1.926, 18.436], [5.796, 2.086, 12.188], [9.492, 7.276, 24.194], [7.051, 3.774, 24.247], [2.944, 9.022, 23.824], [5.608, 7.274, 22.725], [4.865, 4.345, 10.771], [9.444, 5.529, 22.236], [1.306, 0.319, 18.855], [6.719, 2.024, 22.437], [2.78, 7.262, 20.172], [5.278, 0.277, 20.578], [6.668, 3.863, 19.031], [0.359, 3.774, 22.719], [3.884, 8.986, 20.097], [7.051, 7.273, 24.25], [4.24, 0.275, 24.198], [6.72, 5.524, 22.436], [5.308, 2.794, 16.118], [3.79, 2.025, 20.15], [6.722, 9.023, 22.437], [4.24, 3.775, 24.199], [2.943, 5.523, 23.825], [7.806, 5.461, 18.612], [0.128, 7.348, 20.43], [2.944, 2.022, 23.826], [6.594, 0.248, 19.08], [5.315, 7.333, 20.553], [9.445, 9.028, 22.236], [4.193, 5.528, 22.242], [5.318, 3.663, 20.533], [9.491, 3.775, 24.192], [1.799, 3.774, 24.247], [5.179, 8.987, 18.492], [2.769, 3.772, 20.367], [9.115, 2.064, 20.214], [8.04, 3.851, 20.483], [5.609, 0.272, 22.726], [2.783, 0.226, 20.335], [0.962, 3.284, 16.721], [2.528, 5.423, 18.521], [1.799, 0.273, 24.248], [1.407, 7.129, 18.631], [9.444, 2.028, 22.234], [1.473, 9.024, 22.433], [0.132, 0.196, 20.59], [8.196, 5.523, 23.821], [5.608, 3.774, 22.725], [4.193, 2.029, 22.241], [1.27, 3.75, 18.787], [8.082, 7.324, 20.272], [1.798, 7.273, 24.246], [9.25, 9.047, 20.113], [1.471, 5.524, 22.435], [3.908, 9.025, 16.537], [-0.097, 1.929, 18.752], [2.637, 6.673, 15.224], [7.455, 7.264, 14.504], [0.766, 0.69, 16.649], [1.92, 7.22, 16.499], [5.327, 5.507, 18.69], [5.699, 8.863, 15.39], [2.442, 2.03, 18.623], [6.889, 7.311, 16.869], [5.203, 1.5, 16.875], [6.477, 0.64, 16.942], [1.776, 5.822, 14.238], [0.27, 2.086, 16.071], [0.047, 5.56, 18.538], [8.204, 9.194, 15.731], [0.532, 2.108, 14.552], [7.043, 8.21, 15.643], [4.22, 3.911, 14.601], [9.044, 10.522, 17.007], [4.006, 0.64, 16.494], [3.194, 7.979, 14.583], [8.068, 0.271, 20.494], [3.406, 8.517, 12.271]]}, "run_times": ["melt and quench of 2 cells with the learned potential PET-MAD, 64 runs (168 atoms): 2,691 to 5,800 s each on 4 vCPUs (AMD EPYC, Intel Xeon).", "r²SCAN relaxation, 128 runs (168 atoms): 142 to 1,393 s each on 16 vCPUs (AMD EPYC, Intel Xeon).", "HSE06 single point, 4 runs (168 atoms): 432 to 876 s each on 16 vCPUs (AMD EPYC, Intel Xeon)."]}